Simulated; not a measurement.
{"material": "amorphous Ti₅₉Ba₄₁ oxide", "nominal_atomic_percent": {"Ba": 15.83, "O": 61.39, "Ti": 22.78}, "how_its_cells_were_made": "The learned potential PET-MAD-S 1.6 cooled 6 melts of about 101 atoms (starting temperature 3600 to 4300 K) at 80 to 94 K/ps, with its pressure corrected to DFT's, to 45% of their starting temperature, and then to 300 K in a few ps. VASP, in r²SCAN+rVV10 without spin, then relaxed each glass's atoms and volume at 0 K. Springs kept the hot anions from pairing. So fast a quench leaves more disorder than a real glass has, and the composition may really crystallise or unmix.", "cell": "Number 4 of 6. One cell's values scatter about the glass's.", "atoms_in_the_cell": {"Ba": 16, "O": 62, "Ti": 23}, "structure": {"method": "A learned potential's quench, last relaxed in r²SCAN+rVV10 by our DFT code.", "cubic_cell_side_angstrom": 11.65, "positions_angstrom": {"Ba": [[4.48, 1.7, 1.06], [3.54, 5.56, 7.95], [2.7, 9.41, 4.93], [3.06, 2.08, 4.96], [0.5, 7.56, 1.61], [8.2, 2.69, 2.13], [6.89, 3.59, 6.92], [9.34, 1.21, 9.51], [8.32, 7.41, 0.95], [10.78, 7.96, 5.79], [1.14, 2.68, 8.67], [4.05, 5.56, 1.37], [5.15, 9.65, 8.12], [4.71, 9.32, 1.43], [7.09, 8.66, 4.45], [10.55, 2.29, 5.03]], "O": [[2.82, 3.34, 2.24], [9.47, 4.4, 0.34], [11.4, 2.19, 10.96], [4.23, 7.66, 9.52], [6.95, 10.67, 6.16], [8.88, 8.79, 7.65], [0.13, 10.65, 5.07], [7.42, 5.73, 10.68], [4.96, 5.13, 10.36], [9.85, 6.8, 10.53], [0.07, 0.09, 2.54], [7.22, 9.55, 2.17], [11.31, 2.79, 1.8], [10.37, 9.09, 2.77], [5.94, 1.27, 7.78], [7.17, 8.09, 9.4], [0.89, 11.56, 0.15], [5.8, 1.86, 5.05], [4.59, 7.37, 3.32], [8.15, 6.89, 6.07], [1.02, 1.2, 6.48], [2.84, 7.63, 0.41], [4.15, 11.33, 6.02], [10.27, 3.16, 7.47], [2.35, 9.67, 9.85], [1.52, 5.7, 3.13], [9.02, 0.0, 3.03], [11.05, 4.63, 9.87], [0.81, 4.93, 0.75], [10.04, 0.1, 7.06], [3.72, 2.9, 7.89], [0.93, 3.56, 4.28], [0.94, 4.68, 6.77], [6.22, 3.84, 0.9], [6.35, 5.58, 4.81], [8.23, 9.91, 11.41], [8.01, 3.45, 9.85], [8.69, 6.37, 3.26], [2.0, 9.46, 2.45], [3.44, 5.07, 5.23], [0.86, 0.01, 9.08], [0.6, 9.57, 7.5], [6.28, 6.07, 8.05], [5.56, 2.39, 10.3], [9.28, 9.98, 5.19], [8.94, 5.45, 8.23], [1.51, 7.1, 5.39], [3.98, 11.56, 9.2], [7.84, 10.86, 8.74], [10.32, 10.04, 9.64], [4.67, 7.73, 6.07], [3.28, 11.16, 0.41], [5.78, 7.39, 0.21], [6.79, 0.52, 1.28], [1.82, 6.19, 9.74], [2.97, 0.33, 2.98], [10.19, 5.3, 5.58], [8.35, 3.65, 4.55], [2.9, 1.75, 10.39], [0.51, 8.2, 10.46], [9.55, 0.6, 0.53], [11.23, 6.69, 8.0]], "Ti": [[11.56, 6.55, 9.71], [4.47, 1.7, 9.01], [8.66, 10.44, 6.86], [8.35, 5.47, 4.7], [2.5, 7.83, 10.37], [10.74, 4.87, 7.23], [8.54, 9.51, 9.67], [0.46, 9.86, 9.3], [10.42, 10.61, 3.61], [1.21, 3.96, 2.49], [4.74, 6.43, 4.85], [1.61, 5.37, 5.05], [0.19, 11.33, 6.79], [5.73, 0.49, 6.13], [9.05, 5.01, 10.15], [8.06, 10.99, 1.42], [7.86, 6.91, 7.87], [2.51, 11.61, 10.43], [5.83, 6.84, 10.19], [11.18, 3.85, 0.08], [1.86, 11.13, 1.89], [11.23, 1.02, 0.87], [6.38, 3.99, 10.79]]}}, "density": {"method": "The volume that VASP's r²SCAN+rVV10 gave after the learned potential's quench.", "known_error": "It was 4% from the measured density (root mean square) in 45 oxide glasses and dense films.", "g_per_cm3": 4.51}, "thermal_conductivity": {"method": "Calculated by the harmonic theory of Allen and Feldman, in r²SCAN+rVV10 without spin, by our plane-wave PAW DFT code. That relaxed the cell's atoms again at its volume, to 0.003 eV/Å, and found its force constants by perturbation theory, at 500 eV and Γ. They were interpolated to 4×4×4 wavevectors, with the long-ranged forces of the Born charges. A mode's diffusivity sums its couplings to the others by the heat flux, and we gave that sum's delta function a Gaussian's standard deviation of 0.98 meV, which is four spacings of the lower half of the modes. The modes have Bose–Einstein statistics, and the structure is frozen at every temperature. Anharmonicity, the long free paths of sound waves, any electrons' heat and a film's interfaces are left out.", "known_error": "It usually reads low, and it failed its check on films. For about 55 bulk oxide glasses at room temperature, it gave a median 0.8 of the measured value, and 0.65 to 1.1 for eight in ten. About a quarter of those were measured as diffusivities, which we multiplied by our own heat capacities. For 19 oxide and nitride films the median was 0.8 too, but that range was 0.5 to 1.6, and it predicted the changes between one laboratory's films no better than assuming none. In–Zn and In–Ga–Zn oxides read 0.45 to 0.75, and no oxide of Hf or Zr could be checked. Other temperatures are nearly unchecked, and the cold values can be much lower still, as Si₃N₄'s was at 100 K.", "at_300_k_w_per_m_k": 0.623, "along_x_y_and_z_at_300_k_w_per_m_k": [0.655, 0.607, 0.608], "by_temperature_w_per_m_k": {"100 K": 0.333, "150 K": 0.443, "200 K": 0.522, "250 K": 0.58, "300 K": 0.623, "400 K": 0.678, "500 K": 0.709, "600 K": 0.729}}, "dielectric_response": {"method": "Perturbation theory in r²SCAN+rVV10 by our DFT code, on a shifted 2×2×2 mesh, with the ions' part from the harmonic modes at Γ. One soft mode can dominate that part in a cell.", "known_error": "These weren't themselves checked against measurements. In 356 oxide cells both constants were a median 2% above those of a method in VASP, whose static constant erred by about 25% against measured oxides. That one was 1.6 to 1.8 times too high for five of nine films with much La or Zr, and only 0.4 to 0.6 of the four highest measured constants, those of Nb₂O₅, SrTa₂O₆, LaLuO₃ and a bismuth borate.", "electronic_dielectric_constant": 3.92, "static_dielectric_constant": 17.1, "mean_born_charges_e": {"Ba": 2.82, "O": -2.3, "Ti": 4.24}}, "run_times": ["r²SCAN+rVV10 relaxation, perturbation theory with a field and Allen–Feldman sums in our DFT code (101 atoms): 711 s on 16 vCPUs (AMD EPYC)."]}